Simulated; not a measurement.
{"formula": "Sc2ZrRh", "space_group": "Imm2", "property": "Bader charges", "method": {"name": "r²SCAN, with Bader's analysis of the density", "program": "our DFT code", "known_error": "In our tests on over 100 crystals, our DFT code's and VASP's mean charges of an element differed by 0.01 e in the median, and by about 0.3 e at most, in perchlorates, where our DFT code's match a calculation with all the electrons."}, "notes": ["Sites are numbered by element in the order of the structure's list, and are given only where an element's atoms differ by 0.05 e or more.", "A Bader charge is not an oxidation state: in a salt it's usually smaller, and in an alloy it also counts how the atoms share the space.", "Our own script averages the atoms' charges, and gives any maximum of the density on a bond between two like atoms of a non-metal or metalloid to those atoms.", "Electrons between the atoms, as in an electride, count as an atom's unless the density has a maximum there."], "structure": {"cell": {"a": 3.393, "b": 4.881, "c": 9.838}, "sites": [["Sc", "2a", 0, 0, 0], ["Sc", "2b", 0, 0.5, 0.2087], ["Zr", "2a", 0, 0, 0.4196], ["Rh", "2b", 0, 0.5, 0.7114]], "relaxed_in": "r²SCAN", "starting_structure": "a calculated one from the Alexandria database"}, "values": {"mean_charges_e": {"Sc": 1.26, "Zr": 0.0, "Rh": -2.52}, "charges_of_unlike_sites_e": {"Sc1": 1.17, "Sc2": 1.36}, "mean_basin_volumes_Å3": {"Sc": 13.2, "Zr": 24.4, "Rh": 30.8}}, "ground_state": {"method": "r²SCAN", "program": "our DFT code", "energy_above_hull_meV_per_atom": 58, "magnetic_order": "none"}, "run_times": {"this_property": ["Our DFT code, r²SCAN single point with Bader charges (4 atoms, 2,560 k-points): 44 s on 4 vCPUs (AMD EPYC)."]}}